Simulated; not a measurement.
{"formula": "Y3Co2In3", "space_group": "Amm2", "property": "plasma frequency and Fermi velocity", "method": {"name": "r²SCAN", "program": "Our DFT code and BoltzTraP2 26.3.1", "known_error": "In our tests on 28 metals, its plasma frequencies missed the measured ones by 13% in the median and were mostly too high, most of all in the magnets Fe and FeSn, at 1.7 and 2.6 times the measured."}, "notes": ["BoltzTraP2 interpolated the bands from 1782 irreducible k-points. The sums over the Fermi surface are at 300 K, without spin–orbit coupling. The plasma frequency is Drude's, unscreened. All electrons are taken to have one mean free path λ, which isn't calculated. Correlations that make electrons heavier are left out.", "These are the figures of the magnetic order that is given, and can change much with that order.", "The remaining notes are on the crystal's structure and ground state.", "r²SCAN puts the magnetic metals Cr, Fe and Co too low in energy beside many of their compounds, so one that has been made can seem unstable, most of all where that element is among its competing phases.", "r²SCAN can give a metal moments that are too large, or that the real one lacks, and can choose the wrong order."], "values": {"plasma_frequency_eV": 2.4, "rms_fermi_velocity_1e5_m_per_s": 2.82, "resistivity_times_mean_free_path_1e-16_ohm_m2": 28.0, "lowest_plasma_frequency_eV": 1.62, "highest_plasma_frequency_eV": 3.41, "resistivity_times_mean_free_path_along_best_axis_1e-16_ohm_m2": 15.8, "resistivity_times_mean_free_path_along_worst_axis_1e-16_ohm_m2": 48.8}, "structure": {"cell": {"a": 3.708, "b": 12.938, "c": 7.515}, "sites": [["Y", "2a", 0, 0, 0], ["Y", "4d", 0, 0.213, 0.3939], ["Co", "4e", 0.5, 0.1594, 0.1067], ["In", "2b", 0.5, 0, 0.3534], ["In", "4e", 0.5, 0.1218, 0.7133]], "relaxed_in": "r²SCAN", "starting_structure": "a calculated one from the Alexandria database"}, "ground_state": {"method": "r²SCAN", "program": "our DFT code", "energy_above_hull_meV_per_atom": 110, "magnetic_order": "antiferromagnetic"}, "repeats": [{"of": "a sum over the Fermi surface", "report": ["Fermi surface at 300 K, on the structure that our DFT code relaxed, by BoltzTraP2 on VASP's bands in r²SCAN without spin–orbit coupling.", "The plasma frequency is 3.38 eV along a, 1.73 along c and 1.64 along b, with a root mean square of 2.39. The root-mean-square velocity is 2.80 × 10⁵ m/s. On its own k-mesh and at 300 K, this sum has 0.63 states per eV and atom at the Fermi level.", "With one mean free path for all electrons, the resistivity times that path is 16.1 × 10⁻¹⁶ Ω m² along a, 43.0 along c and 48.1 along b, with a harmonic mean of 28.2.", "Each run chooses its own uniform k-mesh, which here has 11,900 points, so part of any difference from another run may be the mesh's."], "run_times": {"this_calculation": ["BoltzTraP2, band interpolation and Boltzmann transport, 5 runs (16 atoms): from 4 s (20 bands, 48 irreducible k-points) to 22 s (22 bands, 1,782 irreducible k-points) on 4 vCPUs, summing to 45 s."]}}], "notes_on_the_results": {"notes": ["The plasma frequency is 3.41 eV along a, 1.74 along c and 1.62 along b, with a root mean square of 2.40. On their own k-mesh, these sums have 0.63 states per eV and atom at the Fermi level.", "The resistivity times λ is 15.8 × 10⁻¹⁶ Ω m² along a, 43.0 along c and 48.8 along b, with a harmonic mean of 28.0.", "The remaining notes are on the crystal's structure and ground state.", "The crystal's relaxation began in space group P-62m with 8 atoms in the primitive cell, and didn't keep that symmetry."]}, "run_times": {"this_property": ["Our DFT code, r²SCAN single point with band energies, 13 runs (16 atoms, 336 k-points, spin-polarised): from 92 s (bands at 446 k-points) to 6.0 min (bands at 445 k-points) on 16 vCPUs, summing to 31 min.", "BoltzTraP2, band interpolation and Boltzmann transport, 5 runs (16 atoms): from 5 s (20 bands, 48 irreducible k-points) to 25 s (22 bands, 1,782 irreducible k-points) on 4 vCPUs (Intel Xeon), summing to 54 s.", "Together these used 8.3 vCPU-hours."]}}